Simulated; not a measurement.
{"formula": "Sc2ZrGaO", "space_group": "P4/mmm", "property": "Bader charges", "method": {"name": "r²SCAN, with Bader's analysis of the density", "program": "our DFT code", "known_error": "In our tests on over 100 crystals, our DFT code's and VASP's mean charges of an element differed by 0.01 e in the median, and by about 0.3 e at most, in perchlorates, where our DFT code's match a calculation with all the electrons."}, "notes": ["A Bader charge is not an oxidation state: in a salt it's usually smaller, and in an alloy it also counts how the atoms share the space.", "Our own script averages the atoms' charges, and gives any maximum of the density on a bond between two like atoms of a non-metal or metalloid to those atoms.", "Electrons between the atoms, as in an electride, count as an atom's unless the density has a maximum there."], "values": {"mean_charges_e": {"Sc": 1.33, "Zr": 0.98, "Ga": -2.04, "O": -1.59}, "mean_basin_volumes_Å3": {"Sc": 12.1, "Zr": 17.9, "Ga": 30.1, "O": 10.9}}, "structure": {"cell": {"a": 4.271, "c": 4.551}, "sites": [["Sc", "2e", 0, 0.5, 0.5], ["Zr", "1a", 0, 0, 0], ["Ga", "1c", 0.5, 0.5, 0], ["O", "1b", 0, 0, 0.5]], "relaxed_in": "r²SCAN", "starting_structure": "a calculated one from the Alexandria database"}, "ground_state": {"method": "r²SCAN", "program": "our DFT code", "energy_above_hull_meV_per_atom": 106, "magnetic_order": "none"}, "run_times": {"this_property": ["Our DFT code, r²SCAN single point with Bader charges (5 atoms, 1,008 k-points): 14 s on 4 vCPUs (Intel Xeon)."]}}